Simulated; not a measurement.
{"formula": "Cu2MgSnTe4", "space_group": "I-42m", "property": "point defect", "of": {"defect": "Sn vacancy"}, "method": {"name": "r²SCAN+rVV10 supercell at one k-point, searched from several starting structures in PBEsol, corrected for its size, and set against HSE06's band edges", "program": "VASP 6.6.1, with our DFT code for the band edges and the permittivity, and pydefect 0.10.1 for the correction", "known_error": "This sort of defect wasn't checked systematically, but donors' levels deeper than 0.1 eV were 0.4 eV from measured ones on average, and anion vacancies' 0.6 eV; formation energies were 0.5 eV off for Schottky and Frenkel pairs, nearly all in halides, and a like calculation of neutral oxygen vacancies was 0.8 eV off."}, "notes": ["The remaining notes are on the crystal's structure and ground state.", "The ground state's two gaps alone don't show whether spin–orbit coupling has inverted the bands.", "r²SCAN+rVV10 puts Cu's and Ag's filled d levels too high, so such a compound's gap is typically 0.6 to 1.1 eV too narrow, and can close.", "With spin–orbit coupling a gap in r²SCAN+rVV10 is usually too narrow, unless the bands are inverted, so it needn't be nearer the real one than the gap without."], "caution": "Some of these results are doubtful; see the notes after them.", "structure": {"cell": {"a": 6.197, "c": 12.299}, "sites": [["Cu", "4d", 0, 0.5, 0.25], ["Mg", "2a", 0, 0, 0], ["Sn", "2b", 0, 0, 0.5], ["Te", "8i", 0.2497, 0.2497, 0.1405]], "relaxed_in": "r²SCAN+rVV10", "starting_structure": "a calculated one from the Open Quantum Materials Database"}, "values": {"host_band_gap_eV": 0.93, "stable_charges": null, "transition_levels": [{"charges": "+2/+1", "above_valence_band_eV": 0.32, "below_conduction_band_eV": 0.61}, {"charges": "+1/0", "above_valence_band_eV": null, "below_conduction_band_eV": null}, {"charges": "0/-2", "above_valence_band_eV": null, "below_conduction_band_eV": null}, {"charges": "-2/-3", "above_valence_band_eV": 0.78, "below_conduction_band_eV": 0.15}], "formation_energy_with_fermi_level_at_valence_band_top_eV": {"+2": 2.07, "+1": 2.38, "0": null, "-2": 3.81, "-3": 4.59, "-4": 6.18}, "formation_energy_with_fermi_level_in_mid_gap_eV": null, "growth_for_these_energies": {"favours_the_defect": "most", "chemical_potentials_from_elements_at_0_K_eV": {"Sn": -0.48}, "in_equilibrium_with": ["the phases into which the crystal would decompose, in its place", "solid MgTe from the Materials Project", "solid SnTe from the Materials Project", "solid MgTe₂ from the Materials Project"]}, "opposite_growth": {"chemical_potentials_from_elements_at_0_K_eV": {"Sn": -0.35}, "in_equilibrium_with": ["the phases into which the crystal would decompose, in its place", "elemental Cu", "solid SnTe from the Materials Project", "solid Cu₅Sn₂Te₇ from the Materials Project"], "adds_to_formation_energy_eV": 0.13}, "unpaired_electrons": {"+2": 0, "+1": 1, "0": 0, "-2": 2, "-3": 1}}, "ground_state": {"method": "r²SCAN+rVV10", "program": "our DFT code", "energy_above_hull_meV_per_atom": 28, "magnetic_order": "none"}, "notes_on_the_results": {"notes": ["Charges from +2 to −4 were calculated, in a supercell of 48 atoms whose images lie 11.6 Å apart. There, at one mean-value k-point, away from Γ, VASP relaxed 32 defect structures with PBEsol, and then, with r²SCAN+rVV10, the best at each charge that the defect held. A relaxation stops, often at its first step in the second functional, once it is predicted to gain under 4 meV more in the first or 8 meV in the second, and that gain is counted. One that runs out of steps may have up to 50 meV left. The size correction (after Kumagai and Oba) uses a static permittivity of 11.1 to 12.1 by axis, from our DFT code's perturbation theory with r²SCAN. That functional gives this crystal a direct gap of only 0.41 eV, so the permittivity is a rough one, from a coarse k-mesh that avoids the points of high symmetry.", "Aligned by the mean electrostatic potential, HSE06's valence-band top lies 0.43 eV below r²SCAN+rVV10's, and its conduction-band bottom 0.10 eV above r²SCAN+rVV10's, whose gap is 0.40 eV with the supercell's settings. These values leave out spin–orbit coupling, which narrows the ground state's gap by 0.16 eV. Unless it is said below, a deep level stays put while those edges move, so its depth changes by that edge's shift.", "At a charge of −2 the hole has a wide orbital made of the band's own states, so that hole's energy is counted from the valence-band top, and moves with it from r²SCAN to HSE06. It isn't clear whether one of its orbitals shifts with a band edge from r²SCAN to HSE06, which leaves its donor level, its acceptor level and its formation energy unsettled.", "At a charge of −3, with one unpaired electron, its 4 nearest Te (at first 2.79 Å away) move about 0.25 Å inwards. At a charge of −2, with two unpaired electrons and 48% of the atoms' spin on four Te and two Cu, its 4 nearest Te (at first 2.79 Å away) move about 0.25 Å inwards. At a charge of +1, with one unpaired electron and 70% of the atoms' spin on four Te, one Te atom nearby moves 2.8 Å, into the empty site, and then has 3 Te at 2.92 Å. At a charge of +2, one Te atom nearby moves 2.6 Å, into the empty site, and then has 3 Te at 2.86 Å.", "At a charge of 0 it or the atoms near it can rearrange, but the best such structure that was found misses being stable by 0.16 eV where it comes nearest: one Te atom nearby moves 3.4 Å, into the empty site, and then has 3 Te at 2.95 to 2.98 Å and 1 Mg at 3.28 Å.", "These energies put the crystal 28 meV per atom above its competing phases of other formulas, which is within the functional's error, so it is taken as level with them, which narrows the chemical potentials' range or fixes them.", "At a charge of −1 the defect can capture an electron from the conduction-band bottom, which frees 0.47 eV. Its luminescence isn't settled, since its level (−1/−2) turns on whether one of its orbitals moves with a band edge, which is in doubt, so these numbers are only for information. The atoms then move, by 15.0 amu^½ Å in mass-weighted distance, and give 0.92 eV to phonons, which is more than that, so it gives off no light. By the forces that set off that motion, the phonons' mean energy is 8 meV, and so the Huang–Rhys factor is 122. The two states' parabolas cross 0.05 eV up, which is the classical barrier to capture without light. Any error in HSE06's gap passes into these energies. This capture is at the level (−1/−2), 0.46 eV above the valence-band top and 0.47 eV below the conduction-band bottom. That isn't among the levels above, since the state at a charge of −1 misses being stable by 0.01 eV where it comes nearest. In that state, with one unpaired electron, one Te atom nearby moves 1.1 Å towards the site, and then has 1 Cu at 2.53 Å, 1 Mg at 2.81 Å and 1 Te at 3.03 Å.", "At a charge of −2 at least one starting structure didn't settle, or rearranged the whole cell, and is left out. At a charge of −2 or above, the vacancy's holes can bond the anions around it in many ways. So further starting structures brought those anions together, or moved one towards the empty site. The most promising new structures, if any, were also relaxed in r²SCAN+rVV10, and count where it finds them clearly lower. A still lower one isn't ruled out. That near the conduction-band bottom, and at so high a charge, (−2/−3) may not lie in the gap at all, given the error of the correction for the cell's size.", "The closed shell at a charge of 0 came out unstable beside a stable open one, from whose structure it wasn't started. So a lower form or spin of it may have been missed, and its energy and levels aren't settled. That charge may be the lowest in mid-gap, so the energy there isn't settled. With the Fermi level at the conduction-band bottom, Mg on Sn's site and a distant vacancy of Mg together cost 1.8 eV less, so there this vacancy may turn into such a pair. The closed shell at a charge of −4 didn't come out stable, but may be, since in r²SCAN the size correction and the valence-band top's move to HSE06's come to over two thirds of its level's height.", "These numbers aren't settled, and are only for information. The charges that came out stable are +2, +1, −2 and −3. With the Fermi level at the valence-band top, the formation energy came out at 3.02 eV at a charge of 0 and 3.35 eV at −1. Counted from the valence-band top, the runs put the level (+1/−2) at 0.47 eV. In mid-gap the formation energy came out at 2.85 eV.", "The size correction reaches 3.4 eV, so the energy at a charge of −3 and −4 is less sure. The level (+2/+1) lies inside r²SCAN's own valence band, and would leave the gap if it moved with that edge to HSE06's. Each charge's spin was chosen at a k-point that splits degenerate levels, and in PBEsol unless another came close there, so a higher one may be the true one. At a charge of +1 and +2 it has in effect become Te on Sn's site beside a vacancy of Te. No barrier to that change was calculated, so a plain vacancy may persist, with other levels. Only the nearest neighbours are listed, so longer bonds may be left out."]}, "run_times": {"this_property": ["Our DFT code, r²SCAN single point, 2 runs (8 atoms): 11 s (144 k-points) and 16 s (36 k-points) on 4 vCPUs (AMD EPYC).", "Our DFT code, r²SCAN single point with band energies, 3 runs (8 atoms): from 10 s (75 k-points, bands at 4 k-points) to 23 s (5×5×5 k-mesh, bands at 61 k-points) on 4 vCPUs (AMD EPYC), summing to 47 s.", "Our DFT code, HSE06 single point with band energies (8 atoms, 75 k-points, bands at 2 k-points): 76 s on 16 vCPUs (AMD EPYC).", "Our DFT code, HSE06 single point (8 atoms, 75 k-points): 31 s on 16 vCPUs (AMD EPYC).", "Our DFT code, r²SCAN DFPT permittivity and Born charges with their ground state (8 atoms, 32 k-points): 6.8 min on 4 vCPUs (AMD EPYC).", "Our DFT code, r²SCAN DFPT Γ-point phonons with their ground state (8 atoms, 32 k-points): 30 min on 4 vCPUs (AMD EPYC).", "pydefect, finite-size charge corrections, 32 runs: 2 to 4 s each on 4 vCPUs, summing to 74 s.", "Its runs, timed or not, include those on the perfect crystal, and any on an element, but not those behind its hull of competing phases."]}}